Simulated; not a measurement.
{"formula": "Sc2MoRh5B2", "space_group": "P4/mbm", "property": "optical response and colour of a metal", "method": {"name": "r²SCAN", "program": "dft", "known_error": "In our tests on 21 metals, its reflectance near 633 nm missed the measured one by 4 percentage points in the median, but by 19 to 28 in copper, TiN and AuAl₂, and in an earlier test by 38 in VN."}, "notes": ["The spectrum is that of independent particles, without local fields or spin–orbit coupling. The free electrons' damping isn't calculated, but taken as 0.1 eV. The transitions between bands are smeared by 0.1 eV, and their lifetimes, which would smooth peaks and dips, are left out.", "A reflectance is a flat surface's at normal incidence, and the colour is that of its mirror reflection in daylight. They and ε are means over polarisations. The film is free-standing and has that mean ε, and the sunlight is AM1.5G. The sphere is far smaller than the wavelength, and a value for a range is a mean over photon energy. The dip is the lowest clear local minimum from 390 to 750 nm, and its place is only rough.", "The lowest plasmon is taken as the first energy at which ε₁ rises through zero with an ε₂ under 2, or under 5 if that zero is sharp. The strongest peak of energy loss can lie far higher. Over 8 eV ε₁ often grazes zero, so the plasmon can be many eV wide, and another zero could have counted. Its energy hasn't been tested against measurement."], "structure": {"cell": {"a": 9.433, "c": 3.045}, "sites": [["Sc", "4g", 0.1763, 0.6763, 0], ["Mo", "2a", 0, 0, 0], ["Rh", "2c", 0, 0.5, 0.5], ["Rh", "8j", 0.0713, 0.223, 0.5], ["B", "4g", 0.3789, 0.8789, 0]], "relaxed_in": "r²SCAN", "starting_structure": "a guess, made by putting other elements into a known structure and scaling its cell"}, "values": {"unscreened_plasma_energy_of_free_electrons_eV": 3.68, "least_unscreened_plasma_energy_over_polarisations_eV": 2.11, "polarisation_of_plasmon_and_onset": "along c", "lowest_plasmon_eV": 16.63, "interband_onset_eV": null, "reflectance_percent": {"450 nm": 53, "550 nm": 50, "633 nm": 48, "650 nm": 48}, "permittivity_at_633_nm": {"ε1": 11, "ε2": 20}, "dip_in_reflectance": {"wavelength_nm": 660, "reflectance_percent": 48}, "interband_ε2": {"0.5 eV": 52, "0.75 eV": 37, "1 eV": 25, "1.25 eV": 21, "1.5 eV": 20, "2 eV": 20, "3 eV": 23, "5 eV": 12}, "colour_CIELAB": {"L*": 76, "a*": 1, "b*": -3, "C*": 3}, "sunlight_absorbed_by_an_opaque_piece_percent": 45, "daylight_through_a_10_nm_film_percent": 21, "width_of_hyperbolic_range_eV": 0.0, "absorption_of_a_small_sphere_in_water_um2_per_um3": {"400 to 700 nm": 9.5, "700 to 1350 nm": 5.2}, "mean_interband_ε2_from_800_to_2500_nm": 29}, "ground_state": {"method": "r²SCAN", "program": "dft", "energy_above_hull_meV_per_atom": 103, "magnetic_order": "none"}, "notes_on_the_results": {"notes": ["The free electrons' plasma energy is 3.68 eV (2.1 across c and 5.6 along c). The plasmon is given for light polarised along c, where the crystal conducts best. That polarisation's ε₁ first rises through zero at 1.62 eV, but with an ε₂ of 16 that is too damped to count as a plasmon. The lowest zero that is sharp, or has little loss, is the plasmon at 16.63 eV.", "Up to 8 eV, the mean ε₂ of the transitions between bands has a local peak of 24 at 2.8 eV. For light polarised along c, the ε₂ of the transitions between bands is already over 1 at 0.3 eV, the lowest energy that is looked at, so no onset is given. A clear window, in which it stays under 1 just above the plasmon, is looked for only where the plasmon lies under 5 eV.", "At 633 nm, depending on the polarisation, it reflects 50% across c and 45% along c, a contrast of 5 points.", "The absorption of a small sphere of it in water has no strong, clear peak between 0.5 and 5 eV, but rises to 46 μm² per μm³ by 5 eV. The sphere's plasmon needs ε₁ near −3.5 and a small ε₂.", "From 0.34 eV to 1.62 eV, ε₁ is negative for one polarisation and positive for another, and that is the widest of several such stretches. But to count as hyperbolic it has to be larger in size than ε₂ in both, and no such range is 0.05 eV wide. Within that stretch it comes nearest at 1.20 eV, where ε is 14 + 24i across c and −16 + 19i along c."]}, "run_times": {"this_property": ["r²SCAN single point with independent-particle optics (20 atoms, 224 k-points, 112-point k-mesh for the optics, 297 bands, k·p interpolation between the k-points): 5.2 min on 4 vCPUs (Intel Xeon)."]}}